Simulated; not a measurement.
{"formula": "C4H8ClLiO2", "space_group": "P2_12_12_1", "property": "band gap", "method": {"name": "HSE06, without phonons or spin–orbit coupling, but for the values that name the coupling", "program": "dft"}, "notes": ["HSE06's band edges were sought on its k-mesh, at points where the ground state's bands lie at or near their edges, and where its own levels pointed to a narrower gap. So a place that symmetry doesn't fix is usually taken from those bands, and is only rough.", "Coordinates of k are in the reciprocal axes of the conventional cell."], "structure": {"cell": {"a": 7.114, "b": 7.437, "c": 11.359}, "sites": [["Li", "4a", 0.1393, 0.1226, 0.0366], ["H", "4a", -0.0037, 0.0333, 0.4706], ["H", "4a", 0.0391, 0.3333, 0.6042], ["H", "4a", 0.033, 0.8536, 0.6781], ["H", "4a", 0.0441, 0.2429, 0.4002], ["H", "4a", 0.0775, 0.5253, 0.2468], ["H", "4a", 0.0791, 0.0583, 0.7555], ["H", "4a", 0.0978, 0.8663, 0.2964], ["H", "4a", 0.1465, 0.6819, 0.8555], ["C", "4a", 0.0647, 0.0097, 0.2878], ["C", "4a", 0.0844, 0.1008, 0.4059], ["C", "4a", 0.1043, 0.8233, 0.8623], ["C", "4a", 0.1209, 0.9172, 0.7451], ["O", "4a", 0.1894, 0.0897, 0.2033], ["O", "4a", 0.2245, 0.9092, 0.9466], ["Cl", "4a", 0.1827, 0.6298, 0.4813]], "relaxed_in": "r²SCAN+rVV10", "starting_structure": "a measured one from the Crystallography Open Database"}, "values": {"band_gap_eV": 7.08, "gap_type": "indirect", "valence_top_at": "near k = (0, 0.27, 0)", "conduction_bottom_at": "Γ", "least_direct_gap_eV": 7.12, "least_direct_gap_at": "near k = (0, 0.1, 0)", "band_gap_with_spin_orbit_eV": 7.08}, "ground_state": {"method": "r²SCAN+rVV10", "program": "dft", "energy_above_hull_meV_per_atom": 194, "band_gap_eV": 5.93, "magnetic_order": "none"}, "notes_on_the_results": {"notes": ["At their nearest, the two edges' k-points lie 0.23 Å⁻¹ apart.", "Spin–orbit coupling doesn't change the gap in r²SCAN on this structure, and so is taken not to change HSE06's."], "on_the_method": {"known_error": "In our tests on 19 crystals other than halides to which it gave over 6 eV, HSE06 missed the measured gap, mostly an edge of absorption, by 0.65 eV on average, and was usually too narrow."}}, "run_times": {"this_property": ["HSE06 single point with band energies (64 atoms, 8 k-points, bands at 6 k-points): 1.7 min on 16 vCPUs (AMD EPYC).", "r²SCAN single point (64 atoms, 18 k-points): 43 s on 4 vCPUs (AMD EPYC).", "r²SCAN single point (64 atoms, 72 k-points): 20 s on 16 vCPUs (AMD EPYC).", "r²SCAN single point with band energies, 3 runs (64 atoms, 18 k-points): from 11 s (bands at 10 k-points) to 83 s (bands at 55 k-points) on 16 vCPUs (AMD EPYC), summing to 1.8 min.", "r²SCAN+SOC single point with band energies (64 atoms, 18 k-points, with a search for the band edges over many further k-points): 2.9 min on 16 vCPUs (AMD EPYC).", "Together these used 1.8 vCPU-hours.", "Of these, the runs added for a study of the band edges with spin–orbit coupling (methods run: r²SCAN, r²SCAN+SOC) used 83 vCPU-minutes.", "A calculation may also rest on runs that weren't added for it."]}}